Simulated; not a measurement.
{"formula": "C3H9ClOPdS", "space_group": "P2_1/c", "property": "effective masses", "method": {"name": "r²SCAN+rVV10 without spin–orbit coupling or phonons, as the bare bands' conductivity masses, averaged over each edge's carriers at 300 K", "program": "The DFT code and BoltzTraP2 26.3.1"}, "notes": ["A carrier's mass is the harmonic mean over directions.", "The distance to the next band is the least at one k-point, among the states within 0.1 eV of the edge.", "Coordinates of k are in the reciprocal axes of the conventional cell.", "The remaining notes are on the crystal's structure and ground state.", "In a crystal of molecules, the gap in r²SCAN+rVV10 was typically 35 to 45% narrower than by G₀W₀ in our tests."], "values": {"electron_mass_mₑ": 9.1, "electron_masses_by_direction_mₑ": {"at 2° from [101]": 5.7, "along b": 12, "at 13° from [10−1]": 15}, "electron_density_of_states_mass_mₑ": 9.3, "effective_density_of_conduction_states_at_300_K_per_cm3": 7.2e+20, "conduction_bottom_at": "zone-boundary point k = (0.5, 0, 0)", "distance_to_the_next_conduction_band_eV": 0.0, "hole_mass_mₑ": 8.6, "hole_masses_by_direction_mₑ": {"along b": 5.9, "at 2° from a": 7.8, "at 2° from the normal to the ab plane": 19}, "hole_density_of_states_mass_mₑ": 8.1, "effective_density_of_valence_states_at_300_K_per_cm3": 5.8e+20, "valence_top_at": "zone-boundary point k = (0.5, 0, 0)", "distance_to_the_next_valence_band_eV": 0.0}, "structure": {"cell": {"a": 8.941, "b": 7.394, "c": 11.311, "beta": 117.02}, "sites": [["Pd", "4e", 0.0498, 0.2083, 0.0895], ["H", "4e", 0.0431, 0.5969, 0.7628], ["H", "4e", 0.0579, 0.0341, 0.4014], ["H", "4e", 0.2143, 0.6316, 0.9247], ["H", "4e", 0.2193, 0.6551, 0.1688], ["H", "4e", 0.2095, 0.5734, 0.3146], ["H", "4e", 0.3116, 0.242, 0.4116], ["H", "4e", 0.4094, 0.6175, 0.3171], ["H", "4e", 0.4103, 0.0946, 0.3414], ["H", "4e", 0.4889, 0.6981, 0.5805], ["C", "4e", 0.0814, 0.598, 0.8695], ["C", "4e", 0.2803, 0.572, 0.2577], ["C", "4e", 0.3909, 0.2346, 0.3617], ["O", "4e", 0.4026, 0.1517, 0.6432], ["S", "4e", 0.2898, 0.152, 0.7064], ["Cl", "4e", 0.1986, 0.5385, 0.5378]], "relaxed_in": "r²SCAN+rVV10", "starting_structure": "a measured one from the Crystallography Open Database"}, "ground_state": {"method": "r²SCAN+rVV10", "program": "dft", "energy_above_hull_meV_per_atom": 192, "magnetic_order": "none"}, "notes_on_the_results": {"on_the_method": {"known_error": "We have no test on crystals of molecules or on bands as narrow as its electrons' and holes', whose masses depend strongly on the functional, and whose real carriers often hop as small polarons."}}, "run_times": {"this_property": ["r²SCAN+rVV10 single point with band energies, 6 runs (64 atoms, 18 k-points): from 14 s (bands at 2 k-points) to 98 s (bands at 320 k-points) on 16 vCPUs (Intel Xeon), summing to 5.3 min.", "BoltzTraP2, band interpolation and Boltzmann transport (64 atoms, 10 bands, 328 irreducible k-points): 4 s on 4 vCPUs (AMD EPYC).", "Together these used 86 vCPU-minutes."]}}